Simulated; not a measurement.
{"formula": "SrY2Si2S8", "space_group": "Cc", "property": "electric field gradients and quadrupole couplings", "method": {"name": "r²SCAN", "program": "dft", "known_error": "In our tests on 74 crystals, 83 quadrupole couplings of various elements lay typically 10% from the measured ones, and within 25% four times in five, though small ones can be far off."}, "notes": ["The gradients are for atoms at rest. Vzz is the tensor's principal value of largest size. A coupling is the size of eQVzz/h, for the isotope's tabulated quadrupole moment Q (Stone, IAEA, INDC(NDS)-0833, 2021). A site's number counts its element's sites in the structure's order.", "The remaining notes are on the crystal's structure and ground state.", "The gap in r²SCAN is typically 20 to 30% too narrow, by our tests."], "values": {"sites": {"Sr": {"Vzz_1e21_V_per_m2": -3.76, "asymmetry": 0.74, "isotope": "87Sr", "quadrupole_coupling_size_MHz": 27.7, "highest_NQR_line_MHz": 4.41}, "Y1": {"Vzz_1e21_V_per_m2": -7.85, "asymmetry": 0.36}, "Y2": {"Vzz_1e21_V_per_m2": -6.61, "asymmetry": 0.61}, "Si1": {"Vzz_1e21_V_per_m2": 0.89, "asymmetry": 0.57}, "Si2": {"Vzz_1e21_V_per_m2": -1.51, "asymmetry": 0.56}, "S1": {"Vzz_1e21_V_per_m2": 7.48, "asymmetry": 0.48, "Vzz_axis": "towards a neighbouring Si", "isotope": "33S", "quadrupole_coupling_size_MHz": 12.6, "highest_NQR_line_MHz": 6.51}, "S2": {"Vzz_1e21_V_per_m2": 9.11, "asymmetry": 0.67, "Vzz_axis": "towards a neighbouring Si", "isotope": "33S", "quadrupole_coupling_size_MHz": 15.3, "highest_NQR_line_MHz": 8.2}, "S3": {"Vzz_1e21_V_per_m2": 9.56, "asymmetry": 0.58, "Vzz_axis": "towards a neighbouring Si", "isotope": "33S", "quadrupole_coupling_size_MHz": 16.0, "highest_NQR_line_MHz": 8.45}, "S4": {"Vzz_1e21_V_per_m2": 9.3, "asymmetry": 0.29, "Vzz_axis": "towards a neighbouring Si", "isotope": "33S", "quadrupole_coupling_size_MHz": 15.6, "highest_NQR_line_MHz": 7.91}, "S5": {"Vzz_1e21_V_per_m2": 8.27, "asymmetry": 0.31, "Vzz_axis": "towards a neighbouring Si", "isotope": "33S", "quadrupole_coupling_size_MHz": 13.9, "highest_NQR_line_MHz": 7.05}, "S6": {"Vzz_1e21_V_per_m2": 9.39, "asymmetry": 0.57, "Vzz_axis": "towards a neighbouring Si", "isotope": "33S", "quadrupole_coupling_size_MHz": 15.7, "highest_NQR_line_MHz": 8.28}, "S7": {"Vzz_1e21_V_per_m2": 8.68, "asymmetry": 0.16, "Vzz_axis": "towards a neighbouring Si", "isotope": "33S", "quadrupole_coupling_size_MHz": 14.6, "highest_NQR_line_MHz": 7.32}, "S8": {"Vzz_1e21_V_per_m2": 7.63, "asymmetry": 0.45, "Vzz_axis": "towards a neighbouring Si", "isotope": "33S", "quadrupole_coupling_size_MHz": 12.8, "highest_NQR_line_MHz": 6.62}}}, "structure": {"cell": {"a": 15.244, "b": 9.079, "c": 10.101, "beta": 120.72}, "sites": [["Sr", "4a", 0, 0.0708, 0], ["Y", "4a", 0.1712, 0.4282, 0.4868], ["Y", "4a", 0.3264, 0.0986, 0.9985], ["Si", "4a", 0.0877, 0.2689, 0.7254], ["Si", "4a", 0.2572, 0.2358, 0.2692], ["S", "4a", 0.0019, 0.2708, 0.4801], ["S", "4a", 0.0067, 0.4047, 0.7957], ["S", "4a", 0.1062, 0.0594, 0.8255], ["S", "4a", 0.1115, 0.3221, 0.1937], ["S", "4a", 0.2369, 0.3472, 0.7951], ["S", "4a", 0.2665, 0.0166, 0.2068], ["S", "4a", 0.3235, 0.3634, 0.1637], ["S", "4a", 0.3341, 0.2437, 0.5143]], "relaxed_in": "r²SCAN", "starting_structure": "a guess, made by putting other elements into another crystal's structure, and relaxing or resizing it with learned potentials"}, "ground_state": {"method": "r²SCAN", "program": "dft", "energy_above_hull_meV_per_atom": 0, "magnetic_order": "none"}, "notes_on_the_results": {"notes": ["By Löwdin's projections, S3's p orbital along the axis of Vzz holds 1.38 electrons, and the two across it 1.68 each on average; S4's p orbital along the axis of Vzz holds 1.37 electrons, and the two across it 1.68 each on average; S6's p orbital along the axis of Vzz holds 1.38 electrons, and the two across it 1.66 each on average. These counts move charge from anions to cations, so they compare only between sites with like neighbours, and to about 0.03 electron. In our tests such counts followed large changes of a gradient, but not always those of about 10%."]}, "run_times": {"this_property": ["r²SCAN single point with electric field gradients (26 atoms, 72 k-points): 15 s on 16 vCPUs (AMD EPYC).", "r²SCAN single point (26 atoms, 72 k-points): 25 s on 16 vCPUs (AMD EPYC).", "Together these used 11 vCPU-minutes."]}}